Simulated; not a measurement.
{"formula": "Li4CrW2SbO12", "space_group": "P1", "property": "relaxed structure and formation energy", "method": {"name": "r²SCAN+U (U = 1 eV on Cr and 3 eV on W)", "program": "dft", "known_error": "On oxides and halides with a U in our tests, it missed measured formation enthalpies by 0.03 eV per atom and volumes by 1% on average. Its competing phases and elements may have used any of our builds. Put on one zero, their energies agreed within 0.13 meV per atom in nine of ten, but about one magnetic run in fifty ended in another state."}, "notes": ["A learned potential took the relaxation's first steps, and DFT finished it. No distortion of lower symmetry was looked for, except any that an order of spins or orbitals brings, so the crystal may be unstable against one.", "The values with spin–orbit coupling rest on a further run, with no atom moved and the spins started along c. All the others leave it out.", "The hull is built from a list of measured and predicted phases of these elements, in the same method. Most of those were relaxed by a learned potential and then loosely by DFT, which in a few left the potential's cell as it was.", "The energies of the metals with a U, and of O₂, F₂ and Cl₂, each have a shift that is fitted to measured formation enthalpies.", "A label such as Li1 counts that element's sites, in the structure's order.", "Our list of phases has no other structure of this formula, so none was compared.", "The relaxed crystal is itself among the listed phases, one from the Materials Project.", "The formation energy isn't corrected for spin–orbit coupling.", "In our tests on oxides, the gap in r²SCAN with a U missed measured ones by 0.5 eV on average, and was about as often too wide as too narrow.", "r²SCAN+U can choose the wrong magnetic order, or give one to a crystal that really has none."], "values": {"formation_energy_eV_per_atom": -2.213, "energy_above_hull_meV_per_atom": 44, "band_gap_eV": 1.75, "density_g_per_cm3": 6.33, "volume_Å3_per_atom": 9.98, "magnetic_order": "antiferromagnetic", "kind_of_order_is_decided_in_this_method": true, "net_moment_μB_per_formula_unit": 0.0, "band_gap_with_spin_orbit_eV": 1.72, "dimensions_of_bonding": 3, "is_polar": true, "nearest_neighbours_Å": {"W–O": 1.87, "Li–O": 1.93, "Sb–O": 1.94, "Cr–O": 1.96}, "neighbours": {"Li1 and Li4": "6 O at 1.93 to 2.46 Å [LiO₆ octahedron, uneven bonds, angles 69 to 120°]", "Li2": "6 O at 1.98 to 2.24 Å [LiO₆ octahedron, uneven bonds, angles 76 to 111°]", "Li3": "6 O (3 at 1.93 to 2.00 and 3 at 2.32 to 2.40 Å) [LiO₆ octahedron, uneven bonds, angles 69 to 118°]", "Cr": "6 O at 1.96 to 2.01 Å [CrO₆ octahedron]", "W1 and W2": "6 O at 1.87 to 1.98 Å [WO₆ octahedron, angles 85 to 94°]", "Sb": "6 O at 1.94 to 2.00 Å [SbO₆ octahedron, angles 87 to 94°]", "O1, O3, O8 and O12": "1 W at 1.87 to 1.89 Å, 2 Li (1 at 1.93 to 1.99 and 1 at 2.24 to 2.38 Å) and 1 Cr at 1.96 to 2.01 Å", "O2, O6, O7 and O9": "1 Sb at 1.94 to 1.97 Å, 1 W at 1.94 to 1.98 Å and 2 Li (1 at 1.96 to 2.01 and 1 at 2.30 to 2.46 Å)", "O4 and O10": "1 W at 1.91 to 1.92 Å, 3 Li (1 at 1.93 to 1.95 and 2 at 2.22 to 2.37 Å) and 1 Cr at 1.98 to 1.99 Å", "O5 and O11": "1 W at 1.90 to 1.91 Å, 1 Sb at 1.99 to 2.00 Å and 1 Li at 2.02 to 2.03 Å"}, "shortest_distances_of_other_pairs_Å": {"Li–Cr": 2.74, "Li–W": 2.89, "Li–Li": 3.03, "Li–Sb": 3.05, "Cr–W": 3.64, "W–Sb": 3.65}, "lowest_mixture_of_other_formulas": [{"formula": "Li2WO4", "space_group": "I4_1/amd", "share_of_atoms": 0.7, "formation_energy_eV_per_atom": -2.369, "structure_is_from": "the Materials Project"}, {"formula": "CrSbO4", "space_group": "I4_1md", "share_of_atoms": 0.3, "formation_energy_eV_per_atom": -1.996, "structure_is_by_analogy": true}], "energy_above_that_mixture_meV_per_atom": 44}, "structure": {"cell": {"a": 5.067, "b": 5.359, "c": 7.37, "alpha": 85.74, "beta": 89.96, "gamma": 89.98}, "sites": [["Li", "1a", 0, 0, 0], ["Li", "1a", 0.0068, 0.992, 0.4687], ["Li", "1a", 0.5011, 0.6459, 0.0646], ["Li", "1a", 0.5093, 0.5285, 0.4727], ["Cr", "1a", 0.0025, 0.5789, 0.2711], ["W", "1a", 0.0094, 0.5731, 0.771], ["W", "1a", 0.5002, 0.0898, 0.2673], ["Sb", "1a", 0.5069, 0.0804, 0.7657], ["O", "1a", 0.1219, 0.5931, 0.0133], ["O", "1a", 0.1871, 0.896, 0.7067], ["O", "1a", 0.2016, 0.2686, 0.3329], ["O", "1a", 0.3133, 0.7836, 0.3271], ["O", "1a", 0.3216, 0.4026, 0.7048], ["O", "1a", 0.3767, 0.0784, 0.0183], ["O", "1a", 0.6382, 0.0912, 0.5178], ["O", "1a", 0.6821, 0.3922, 0.2177], ["O", "1a", 0.703, 0.7744, 0.8433], ["O", "1a", 0.8035, 0.8953, 0.2164], ["O", "1a", 0.8239, 0.2723, 0.8377], ["O", "1a", 0.8861, 0.5926, 0.5313]], "relaxed_in": "r²SCAN+U (U = 1 eV on Cr and 3 eV on W)", "before_relaxation": {"source": "a calculated one from the Alexandria database", "space_group": "P1", "cell": {"a": 5.162, "b": 5.444, "c": 7.499, "alpha": 85.9, "beta": 89.99, "gamma": 89.99}, "sites": [["Li", "1a", 0, 0, 0], ["Li", "1a", 0.0077, 0.9848, 0.4674], ["Li", "1a", 0.5012, 0.6375, 0.0616], ["Li", "1a", 0.5108, 0.5198, 0.4718], ["Cr", "1a", 0.0033, 0.5697, 0.2692], ["W", "1a", 0.01, 0.5689, 0.7692], ["W", "1a", 0.5016, 0.0802, 0.2666], ["Sb", "1a", 0.5082, 0.0749, 0.7647], ["O", "1a", 0.123, 0.584, 0.0112], ["O", "1a", 0.1912, 0.8871, 0.7046], ["O", "1a", 0.2019, 0.2596, 0.3302], ["O", "1a", 0.3148, 0.7747, 0.3249], ["O", "1a", 0.3219, 0.3933, 0.7027], ["O", "1a", 0.3785, 0.0679, 0.0164], ["O", "1a", 0.638, 0.0836, 0.5168], ["O", "1a", 0.6815, 0.3847, 0.2164], ["O", "1a", 0.7056, 0.7691, 0.8412], ["O", "1a", 0.8052, 0.888, 0.2151], ["O", "1a", 0.8236, 0.2653, 0.8357], ["O", "1a", 0.8876, 0.586, 0.5289]]}}, "notes_on_the_results": {"notes": ["Through its 6 O, each Li shares faces with 0 to 1 Cr and 0 to 1 W, edges with 0 to 3 Li, 0 to 2 Cr, 0 to 3 W and 0 to 2 Sb, and corners with 2 to 8 Li (Li–O–Li 112 to 152°), 0 to 1 Cr, 0 to 3 W and 0 to 2 Sb. Through its 6 O, Cr shares a face with 1 Li, edges with 5 Li, and corners with 1 Li and 6 W. Through its 6 O, W1 shares a face with 1 Li, an edge with 1 Li, and corners with 5 Li, 2 Cr and 4 Sb. Through its 6 O, W2 shares faces with 2 Li, edges with 2 Li, and corners with 4 Li, 4 Cr and 2 Sb. Through its 6 O, Sb shares edges with 4 Li, and corners with 2 Li and 6 W.", "The formation energy is relative to bcc Li, Cr's fitted energy, W's fitted energy, rhombohedral Sb and O₂'s fitted energy.", "Occupations of the d shells' natural orbitals, out of 1 for each spin, with U = 1 eV on Cr and 3 eV on W: Cr, majority 0.98, 0.97 × 2, 0.30, 0.29 and minority 0.24, 0.23, 0.10, 0.09 × 2; W1, 0.40, 0.38, 0.36, 0.33, 0.30 in both spins; W2, 0.40, 0.38, 0.37, 0.33, 0.32 in both spins.", "Whether the band gap is direct is left open, since the calculated cell, of 40 atoms, is nearly 4 copies of a smaller one, whose bands it folds together."]}, "run_times": {"relaxation_and_ground_state": ["The learned potential PET-OMat, first guess at the structure, which DFT may not use (20 atoms): 10 s on 4 vCPUs (Intel Xeon).", "r²SCAN+U single point, 16 runs (spin-polarised): from 7 s (20 atoms, 60 k-points, light settings) to 52 s (40 atoms, 96 k-points) on 16 vCPUs, summing to 5.7 min.", "r²SCAN+U single point (20 atoms, 54 k-points, light settings): 12 s on 4 vCPUs (AMD EPYC).", "r²SCAN+U relaxation (20 atoms, 54 k-points, spin-polarised, 7 steps): 16 s on 16 vCPUs (AMD EPYC).", "r²SCAN+U single point with band energies, 3 runs (40 atoms, spin-polarised): from 42 s (16 k-points, bands at 14 k-points) to 2.6 min (96 k-points, bands at 69 k-points) on 16 vCPUs, summing to 5.1 min.", "r²SCAN+U+SOC single point with band energies (40 atoms, 16 k-points, bands at 14 k-points): 44 s on 16 vCPUs (AMD EPYC).", "Together these used 3.2 vCPU-hours."]}}